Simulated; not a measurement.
{"formula": "Y2MgRu", "space_group": "P4/mmm", "property": "orbital make-up of the electronic states", "method": {"name": "r²SCAN, with Löwdin's projections of the states", "program": "our DFT code", "known_error": "In our tests on 61 crystals, our DFT code and VASP agreed within 0.05 eV on a centre and 1 point on a share nine times in ten, but another choice of orbitals often changes a share by 10 to 60% of itself, and typically moves a centre by 0.1 eV, or by 0.3 for an early metal's d and 0.7 for a metal's p."}, "notes": ["Our DFT code projects the states on free atoms' orbitals, made orthogonal by Löwdin's method, and our own script averages over energy, so counts and shares are approximate.", "A shell's centre is the mean energy of the middle 80% of its filled states, over all its element's atoms, and its marks are the means around their 10% and 90% points. Its count includes its share of the bonds, so a formally empty shell has one too.", "Energies are from the Fermi level, and states are counted down to −12 eV, or −17 for Y 4d. A shell may have gaps between its marks, so its centre is a mean and needn't be a level. Weight in a distant band can pull a mark far out, and the centre too.", "Densities of states are of both spins, and are converged to about 5%, except beside narrow peaks and in dips. Those at the Fermi level are averaged over about 0.1 eV, so beside a steep edge they take in its tail.", "The rest of the states lies in shells that aren't named, such as most elements' outer s, or in no orbital, as between the atoms. Most metals' empty p shells aren't projected on, so their neighbours' counts and shares take in part of that weight.", "The d shell of Y is wide enough to take in part of the neighbours' states, so its weight in the filled states and at the Fermi level can be too high."], "values": {"filled_shells": {"Y 4d": {"electrons_per_atom": 2.2, "centre_eV": -1.78, "lower_mark_eV": -3.1, "upper_mark_eV": -0.4}, "Ru 4d": {"electrons_per_atom": 7.5, "centre_eV": -1.93, "lower_mark_eV": -2.9, "upper_mark_eV": -1.1}}, "states_at_the_fermi_level_per_eV_per_atom": 0.58, "mean_states_per_eV_per_atom_in_ranges_from_the_fermi_level": {"−1.5 to 0 eV": 0.76, "−0.3 to 0 eV": 0.62, "0 to 0.3 eV": 0.61, "0 to 1.5 eV": 0.71}, "shares_at_the_fermi_level_percent": {"Y 4d": 47, "Ru 4d": 17, "the rest": 36}, "states_at_the_fermi_level_per_eV_per_atom_of_its_element": {"Y 4d": 0.54, "Ru 4d": 0.41}}, "structure": {"cell": {"a": 3.44, "c": 8.188}, "sites": [["Y", "2g", 0, 0, 0.3], ["Mg", "1c", 0.5, 0.5, 0], ["Ru", "1d", 0.5, 0.5, 0.5]], "relaxed_in": "r²SCAN", "starting_structure": "a calculated one from the Open Quantum Materials Database"}, "ground_state": {"method": "r²SCAN", "program": "our DFT code", "energy_above_hull_meV_per_atom": 0, "magnetic_order": "none"}, "notes_on_the_results": {"notes": ["Within 1.5 eV of the Fermi level the density of states, per eV and atom and averaged over about 0.1 eV, is highest (1.63) at the lower end of that range. Within 1.5 eV of the Fermi level it is lowest (0.50) at +0.65 eV."]}, "run_times": {"this_property": ["Our DFT code, r²SCAN single point with density of states (4 atoms, 500 k-points, 2,888-point k-mesh for the density of states): 17 s on 4 vCPUs (AMD EPYC)."]}}